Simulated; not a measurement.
{"title": "HCl breaking the Ge–Ge back bond of (*Ge)₃GeF, on Ge(111), with one F on each top Ge atom", "sort": "cleavage of a back bond", "process": "chemical etching, by neutral molecules or atoms in a vacuum, with no ions, light or solvent", "equation": "(*Ge)₃GeF + HCl(g) → (*Ge)₂GeClF + *GeH", "notation": "A star marks an atom that is bound to the rest of the solid, a dot a dangling bond, and (g) one molecule or atom in the gas.", "surface": "Ge(111), with one F on each top Ge atom. It was made from the H-ended face, with F in place of each H.", "molecules": ["HCl, hydrogen chloride"], "series": [{"series": "A molecule breaks one of a surface atom's bonds (the proton's relay: none; the surface: Ge(111), with one F on each top Ge atom; the site: 1; the bond: to *Ge (a back bond); the atom's end groups: F; the atom's bonds to the solid: 3)", "what_changes": "the etchant", "here": "HCl"}, {"series": "A molecule breaks one of a surface atom's bonds (the etchant: HCl; the proton's relay: none; the atom's end groups: F; the atom's bonds to the solid: 3; the kind of bond: one to the solid)", "what_changes": "the surface and its site, and where an atom has unlike bonds the one that breaks", "here": "Ge(111), with one F on each top Ge atom; site 1; (*Ge)₃GeF; bond to *Ge (a back bond)"}, {"series": "A molecule breaks one of a surface atom's bonds (the etchant: HCl; the proton's relay: none; the surface: Ge(111), with one F on each top Ge atom; the site: 1; the atom's end groups at first: F; the kind of bond: one to the solid; the earlier steps' gas: F₂)", "what_changes": "the number of earlier steps on that atom", "here": "0, (*Ge)₃GeF, bond to *Ge (a back bond)"}], "method": {"slab": "The slab was cut from the bulk crystal, with 3 bilayers and an H-capped back. The lowest bilayer and its H are held. For this record DFT relaxed all but the 27 held atoms of the slab's 72 (Ge₅₄H₉F₉), in a periodic cell of 12.00 by 12.00 Å at 120° (1.25 nm²) that is 27.5 Å high.", "dft": "Plane-wave PAW DFT, with a cutoff of 570 eV (around which the plane waves fade out), a 2×2 mesh of k-points shifted from Γ by 0.5 and 0.5 of a step, Gaussian smearing of 0.01 eV and a dipole correction. Each gas is one molecule in a box, at the same cutoff. Structures were converged on r²SCAN+rVV10's own forces, to 0.03 eV/Å unless a doubt says otherwise, by our optimiser, in which a learned potential only chooses the next point. Each energy is then a single point with a search for lower electronic states, magnetic ones included. The values in HSE06-D3(BJ), rev-vdW-DF2, RPBE and ωB97M-V are such single points on r²SCAN+rVV10's structures, and not those methods' own minima or saddles. RPBE has no dispersion term, so can put a state that dispersion binds, as it does a large adsorbed molecule, far too high.", "search": "Paths were searched with the potential PET-MAD (PET-MAD-S 1.6, learned from r²SCAN without spin), with D3(BJ) added. From 3 choices of reacting atoms it relaxed 96 poses with the bonds half made, tried to climb from 2 of them to saddles, and drove the bonds from 10 other starts, and found 11 paths, repeats included. 3 of the lowest paths were then tried in DFT. The record gives one that runs downhill from the gas if there is one, and otherwise the lowest, preferring those without side reactions. Each saddle has a negative curvature in DFT, and was followed down on both sides. A lower path, or another reaction altogether, may exist. Any barrier between the gas and the path's start wasn't searched for in DFT. Beside those counts, a second search from 22 new starts, with another learned potential, offered DFT two further paths. The path that is given came from it. The lowest product was also sought by a second search, from new starts.", "zero_point_terms": "They are harmonic, from the vibrations of 10 atoms at and around the reacting bonds, with all the others held.", "warnings": "The optimiser's points go through the program's interface for dynamics, which can warn of a trajectory's energy whenever the search jumps to an unrelated structure. A real change of electronic state at a given structure shows against its single point, and is then listed as a doubt."}, "known_errors": ["Where 17 saddles from the same search were set against experiments, mostly for small molecules on silicon and metals, r²SCAN+rVV10's energy from the gas was off by 0.38 eV on average (70% of their mean size), and too low in 16. Against seven measured activation energies of eliminations from silanes, halodisilanes and germanes in the gas, r²SCAN+rVV10 with zero-point terms was off by 0.18 eV on average (8%), and missed our mark on the changes between like reactions (0.28 eV off, or about 100% of their mean size). On those molecules ωB97M-V (7%) and CCSD(T) (5%) met our marks. The highest step of one atom's removal didn't predict the measured activation energies of eight whole etches of Si and SiO₂, and missed our mark. Three of those, all by halogens or their atoms, had a stage for which no path to a stable product was found, and the other five were off by 0.8 eV on average (about 80%).", "In a random 44 steps with a whole barrier, a harder search from another seed moved that by a mean 0.04 eV (3%), and lowered no highest saddle by over 0.05 eV, but in two it found only a barrier 0.3 or 0.5 eV (5 or 48%) higher. Of eight with a partial or stray path, it lowered one by 1.05 eV (75% of those barriers' mean). Of 11 with no barrier, it gave a saddle in one. ", "Energies are electronic ones, extrapolated to no smearing, with no zero-point, thermal or entropy terms and no spin–orbit coupling. They hold for this slab and coverage, and the slab's size wasn't varied for this case."], "reacting_bonds": {"mechanism_searched": "The reacting Ge atom gains Cl, and the Ge atom from which it parts gains H.", "site_and_mechanism": "directly", "bonds_to_form": ["Ge46–Cl73", "Ge37–H74"], "bonds_to_break": ["Cl73–H74", "Ge46–Ge37"]}, "outcome": "One saddle was found on the path.", "values": [{"quantity": "barrier", "definition": "The energy of the saddle less that of the path's start.", "eV": {"r²SCAN+rVV10": 1.5, "HSE06-D3(BJ)": 1.65, "rev-vdW-DF2": 1.44, "RPBE": 1.73, "ωB97M-V": 1.83}, "agreement": "The slab's 4 methods with dispersion span 0.39 eV, or 26% of r²SCAN+rVV10's value.", "zero_point_term_to_add_eV": {"r²SCAN+rVV10": -0.09}}, {"quantity": "saddle's energy from the gas", "definition": "The energy of the saddle less that of the reactants apart. It's negative where the saddle lies below the gas's level.", "eV": {"r²SCAN+rVV10": 1.33, "HSE06-D3(BJ)": 1.53, "rev-vdW-DF2": 1.32, "RPBE": 1.96, "ωB97M-V": 1.67}, "agreement": "The slab's 4 methods with dispersion agree on the sign, and span 0.35 eV, or 26% of r²SCAN+rVV10's value. RPBE, without dispersion, has the same sign as r²SCAN+rVV10.", "zero_point_term_to_add_eV": {"r²SCAN+rVV10": -0.05}}, {"quantity": "reverse barrier", "definition": "The energy of the saddle less that of the path's end.", "eV": {"r²SCAN+rVV10": 1.13, "HSE06-D3(BJ)": 1.19, "rev-vdW-DF2": 0.98, "RPBE": 1.03, "ωB97M-V": 1.44}, "agreement": "The slab's 4 methods with dispersion span 0.46 eV, or 41% of r²SCAN+rVV10's value.", "zero_point_term_to_add_eV": {"r²SCAN+rVV10": -0.09}}, {"quantity": "largest rise", "definition": "Each method's own largest rise from one state to a later one, between the reactants and the products, among the states that it calculated. In r²SCAN+rVV10 it's from the path's start to the saddle.", "eV": {"r²SCAN+rVV10": 1.5, "HSE06-D3(BJ)": 1.65, "rev-vdW-DF2": 1.44, "RPBE": 1.96, "ωB97M-V": 1.83}, "agreement": "The slab's 4 methods with dispersion span 0.39 eV, or 26% of r²SCAN+rVV10's value.", "zero_point_term_to_add_eV": {"r²SCAN+rVV10": -0.09}}, {"quantity": "adsorption energy", "definition": "The energy of the path's start less that of the reactants apart. It's negative where the gas binds, before it reacts. Only places near the reacting sites were searched.", "eV": {"r²SCAN+rVV10": -0.17, "HSE06-D3(BJ)": -0.13, "rev-vdW-DF2": -0.12, "RPBE": 0.23, "ωB97M-V": -0.16}, "agreement": "The slab's 4 methods with dispersion agree on the sign, and span 0.05 eV, or 29% of r²SCAN+rVV10's value. RPBE, without dispersion, has the opposite sign to r²SCAN+rVV10.", "zero_point_term_to_add_eV": {"r²SCAN+rVV10": 0.04}}, {"quantity": "reaction energy", "definition": "The energy of the path's end less that of the reactants apart. It's negative where the step releases energy. The product is the minimum in which this path ends, and may not be the lowest.", "eV": {"r²SCAN+rVV10": 0.2, "HSE06-D3(BJ)": 0.34, "rev-vdW-DF2": 0.34, "RPBE": 0.93, "ωB97M-V": 0.23}, "agreement": "The slab's 4 methods with dispersion agree on the sign, and span 0.14 eV, or 70% of r²SCAN+rVV10's value. RPBE, without dispersion, has the same sign as r²SCAN+rVV10.", "zero_point_term_to_add_eV": {"r²SCAN+rVV10": 0.05}}], "rate_constants": {"about": "log₁₀ of rates in s⁻¹ over one saddle at one site, by harmonic transition-state theory. Each takes its method's energies, and r²SCAN+rVV10's quantum vibrations of the atoms that the zero-point terms cover, with those under 50 cm⁻¹ raised to that. The spread is that of the methods with dispersion. It isn't the whole error, since tunnelling, other paths, anharmonic motion and the other atoms' entropy are left out. None is given where a barrier is too low for the theory, or from a molecule that the method binds by under 3kT. They haven't been checked against measurements, and aren't rates of growth or etching.", "tables": [{"of": "From the gas over the saddle. It's for a free site and an ideal gas at 1 Torr, and holds while adsorbed molecules mostly desorb again. None is given where they would mostly fill the site.", "rates": [{"celsius": 25, "log10_per_second": {"r²SCAN+rVV10": -19.1, "HSE06-D3(BJ)": -22.5, "rev-vdW-DF2": -19.0, "RPBE": -29.7, "ωB97M-V": -24.9}, "spread_in_decades": 5.9}, {"celsius": 250, "log10_per_second": {"r²SCAN+rVV10": -9.7, "HSE06-D3(BJ)": -11.7, "rev-vdW-DF2": -9.7, "RPBE": -15.8, "ωB97M-V": -13.1}, "spread_in_decades": 3.4}, {"celsius": 600, "log10_per_second": {"r²SCAN+rVV10": -4.6, "HSE06-D3(BJ)": -5.8, "rev-vdW-DF2": -4.6, "RPBE": -8.3, "ωB97M-V": -6.6}, "spread_in_decades": 2.0}]}, {"of": "From the path's start over the saddle. The molecule can desorb instead, so this doesn't rank gases by how readily they react.", "rates": [{"celsius": 25, "log10_per_second": {"r²SCAN+rVV10": -12.1, "HSE06-D3(BJ)": -14.8, "rev-vdW-DF2": -11.2, "RPBE": null, "ωB97M-V": -17.7}, "spread_in_decades": 6.5}]}, {"of": "Backwards from the path's end over the saddle.", "rates": [{"celsius": 25, "log10_per_second": {"r²SCAN+rVV10": -4.8, "HSE06-D3(BJ)": -5.8, "rev-vdW-DF2": -2.4, "RPBE": -3.2, "ωB97M-V": -10.1}, "spread_in_decades": 7.7}, {"celsius": 250, "log10_per_second": {"r²SCAN+rVV10": 2.9, "HSE06-D3(BJ)": 2.3, "rev-vdW-DF2": 4.2, "RPBE": 3.8, "ωB97M-V": -0.1}, "spread_in_decades": 4.3}, {"celsius": 600, "log10_per_second": {"r²SCAN+rVV10": 7.0, "HSE06-D3(BJ)": 6.7, "rev-vdW-DF2": 7.8, "RPBE": 7.6, "ωB97M-V": 5.2}, "spread_in_decades": 2.6}]}]}, "notes": ["A separate search over sites and conformers found no product of this equation alone that lies more than 0.05 eV below this path's."], "states": {"about": "All of these are r²SCAN+rVV10's, unless a key names another method. An atom's number is its place in the cell, and a bonded neighbour is any atom within about 1.3 times the sum of the covalent radii, which at a saddle can be a mere contact. Energies count from the surface before the step, with any arriving gas far away. An imaginary wavenumber is from DFT's curvature along a direction that the optimiser's model gave, so its size is a lower limit. Stiff vibrations are the harmonic ones above 1300 cm⁻¹, of the atoms around the reacting bonds alone. Bader's charges are left out where their basins were doubtful, and on a slab with covalent bonds between like atoms, where their signs can mislead. Löwdin's are on another scale, and are too positive by the electrons that their orbitals miss, as their mean shows. A slab's gap and edges are those of the whole thin slab at its k-points, surface states and underside included, so they aren't the material's own. Those points omit Γ, so they can overstate even the slab's gap, and serve only to compare states. Where a molecule has no bound empty level, its LUMO is a state of its box. The dipole is the whole cell's, and is positive where its positive end is on top.", "in_order": [{"state": "the surface before the step", "is": "a minimum", "lengths_Å": {"Ge46–Ge37": 2.43}, "bonded_neighbours_Å": {"Ge37": "Ge52 2.42, Ge47 2.43, Ge46 2.43, Ge28 2.45", "Ge46": "F64 1.73, Ge40 2.43, Ge39 2.43, Ge37 2.43"}, "loewdin_charges_e": {"Ge37": -0.07, "Ge46": 0.65, "mean of all atoms": 0.03}, "gap_eV": {"r²SCAN+rVV10": 1.37, "HSE06-D3(BJ)": 1.73}, "band_edges_from_the_vacuum_eV": {"r²SCAN+rVV10": {"highest_filled": -7.38, "lowest_empty": -6.01}, "HSE06-D3(BJ)": {"highest_filled": -7.7, "lowest_empty": -5.97}}, "dipole_e_Å": -1.93}, {"state": "the arriving gas", "is": "a molecule of HCl", "lengths_Å": {"Cl73–H74": 1.28}, "stiff_vibrations_per_cm": [2973], "bonded_neighbours_Å": {"Cl73": "H74 1.28", "H74": "Cl73 1.28"}, "loewdin_charges_e": {"Cl73": -0.19, "H74": 0.28, "mean of all atoms": 0.05}, "homo_lumo_gap_eV": {"r²SCAN+rVV10": 7.77, "HSE06-D3(BJ)": 8.29}}, {"state": "the path's start", "is": "a minimum", "energy_eV": -0.17, "lengths_Å": {"Ge46–Cl73": 3.7, "Ge37–H74": 4.0, "Cl73–H74": 1.28, "Ge46–Ge37": 2.45}, "stiff_vibrations_per_cm": [2935], "bonded_neighbours_Å": {"Ge37": "Ge52 2.44, Ge47 2.44, Ge46 2.45, Ge28 2.52", "Ge46": "F64 1.74, Ge39 2.42, Ge40 2.42, Ge37 2.45", "Cl73": "H74 1.28", "H74": "Cl73 1.28"}, "loewdin_charges_e": {"Ge37": -0.05, "Ge46": 0.63, "Cl73": -0.15, "H74": 0.28, "mean of all atoms": 0.03}, "gap_eV": {"r²SCAN+rVV10": 1.37, "HSE06-D3(BJ)": 1.73}, "dipole_e_Å": -1.77}, {"state": "the saddle", "is": "a saddle", "energy_eV": 1.33, "lengths_Å": {"Ge46–Cl73": 2.31, "Ge37–H74": 1.83, "Cl73–H74": 1.52, "Ge46–Ge37": 3.0}, "angles_deg": {"H74–Cl73–Ge46": 67, "Ge37–Ge46–Cl73": 76, "Cl73–H74–Ge37": 169, "Ge46–Ge37–H74": 47}, "imaginary_wavenumber_per_cm": 581, "bonded_neighbours_Å": {"Ge37": "H74 1.83, Ge52 2.42, Ge47 2.42, Ge28 2.44, Ge46 3.00", "Ge46": "F64 1.79, Cl73 2.31, Ge39 2.42, Ge40 2.42, Ge37 3.00", "Cl73": "H74 1.52, Ge46 2.31", "H74": "Cl73 1.52, Ge37 1.83"}, "loewdin_charges_e": {"Ge37": -0.23, "Ge46": 0.73, "Cl73": 0.01, "H74": 0.17, "mean of all atoms": 0.03}, "gap_eV": {"r²SCAN+rVV10": 1.36, "HSE06-D3(BJ)": 1.73}, "dipole_e_Å": -1.69}, {"state": "the path's end", "is": "a minimum", "energy_eV": 0.2, "lengths_Å": {"Ge46–Cl73": 2.13, "Ge37–H74": 1.54, "Cl73–H74": 2.86, "Ge46–Ge37": 3.45}, "stiff_vibrations_per_cm": [2046], "bonded_neighbours_Å": {"Ge37": "H74 1.54, Ge28 2.41, Ge47 2.41, Ge52 2.41", "Ge46": "F64 1.76, Cl73 2.13, Ge40 2.44, Ge39 2.44", "Cl73": "Ge46 2.13", "H74": "Ge37 1.54"}, "loewdin_charges_e": {"Ge37": 0.06, "Ge46": 0.8, "Cl73": -0.14, "H74": -0.07, "mean of all atoms": 0.03}, "gap_eV": {"r²SCAN+rVV10": 1.38, "HSE06-D3(BJ)": 1.74}, "dipole_e_Å": -1.86}]}, "structures": {"about": "Positions in Å of the reacting groups and the atoms that hold them, with the vacuum along +z. The minima and saddles are r²SCAN+rVV10's. The slab is periodic in its plane, so two bonded atoms may be printed a cell apart.", "the path's start": "Ge28 2.01 8.08 11.72; Ge37 2.02 8.08 14.24; Ge39 4.01 4.60 14.02; Ge40 6.02 8.08 14.03; Ge46 4.07 6.88 14.82; Ge47 1.99 10.45 14.82; Ge52 -0.03 6.91 14.84; F64 4.36 6.67 16.52; Cl73 2.30 8.05 17.85; H74 1.36 8.89 18.10", "the saddle": "Ge28 2.04 8.06 11.62; Ge37 2.15 8.00 14.06; Ge39 3.98 4.52 14.07; Ge40 6.08 8.15 14.07; Ge46 4.57 6.60 15.16; Ge47 1.96 10.32 14.73; Ge52 0.04 7.00 14.73; F64 5.82 5.87 16.20; Cl73 3.42 7.27 17.05; H74 2.72 7.67 15.76", "the path's end": "Ge28 1.94 8.12 11.51; Ge37 1.96 8.11 13.92; Ge39 4.06 4.54 14.14; Ge40 6.09 8.07 14.14; Ge46 4.66 6.55 15.41; Ge47 2.06 10.35 14.78; Ge52 0.07 6.89 14.78; F64 5.92 5.82 16.40; Cl73 3.34 7.32 16.90; H74 3.29 7.34 14.04"}, "run_times": ["r²SCAN+rVV10 relaxation, with the learned potential PET-MAD choosing the steps, 6 runs (72 to 74 atoms): 61 to 344 s each on 16 vCPUs (AMD EPYC, Intel Xeon).", "r²SCAN+rVV10 single point, with a search for lower electronic states, 9 runs (72 to 74 atoms): 124 to 333 s each on 16 vCPUs (AMD EPYC, AMD EPYC 9755, Intel Xeon).", "search for the step's paths with the learned potential PET-MAD and D3(BJ) (74 atoms): 792 s on 16 vCPUs (AMD EPYC).", "starts for a second search with the learned potential PET-MAD and D3(BJ) (74 atoms): 123 s on 8 vCPUs (Intel Xeon).", "searches for saddles and their ends with a learned potential, and not DFT (74 atoms): 15 s on one shared H100.", "single points on a second search's paths with the learned potential PET-MAD and D3(BJ) (74 atoms): 42 s on 4 vCPUs (Intel Xeon).", "r²SCAN+rVV10 relaxation of a molecule in the DFT code, with the learned potential PET-MAD choosing the steps (2 atoms): 14 s on 8 vCPUs (AMD EPYC).", "r²SCAN+rVV10 single point of a molecule in the DFT code, with a search for lower electronic states (2 atoms): 14 s on 8 vCPUs (AMD EPYC).", "r²SCAN+rVV10 search for saddles and their ends in the DFT code, with the learned potential PET-MAD choosing the steps (74 atoms): 1,481 s on 16 vCPUs (AMD EPYC).", "search for the lowest product with the learned potential PET-MAD and D3(BJ) (74 atoms): 118 s on 16 vCPUs (Intel Xeon).", "first guesses at the step's saddles with the learned potential PET-MAD and D3(BJ) (74 atoms): 142 s on 16 vCPUs (Intel Xeon).", "relaxations with a learned potential, and not DFT (74 atoms): 43 s on one shared H100.", "checks of the proposed structures with the learned potential PET-MAD and D3(BJ) (74 atoms): 15 s on 8 vCPUs (AMD EPYC).", "rev-vdW-DF2 single point of a molecule in the DFT code, with a search for lower electronic states (2 atoms): 11 s on 8 vCPUs (AMD EPYC).", "RPBE single point of a molecule in the DFT code, with a search for lower electronic states (2 atoms): 6 s on 8 vCPUs (AMD EPYC).", "HSE06-D3(BJ) single point of a molecule in the DFT code, with a search for lower electronic states (2 atoms): 11 s on 8 vCPUs (AMD EPYC).", "ωB97M-V single point of a molecule in the DFT code, with a search for lower electronic states (2 atoms): 27 s on 8 vCPUs (AMD EPYC).", "rev-vdW-DF2 single point, with a search for lower electronic states (72 atoms): 89 s on 16 vCPUs (AMD EPYC).", "RPBE single point, with a search for lower electronic states (72 atoms): 75 s on 16 vCPUs (AMD EPYC).", "HSE06-D3(BJ) single point, with a search for lower electronic states (72 atoms): 1,541 s on 16 vCPUs (Intel Xeon).", "ωB97M-V single point, with a search for lower electronic states (72 atoms): 3,072 s on 16 vCPUs (AMD EPYC).", "rev-vdW-DF2 single points on 3 structures in the DFT code, with a search for lower electronic states (74 atoms): 549 s on 16 vCPUs (Intel Xeon).", "RPBE single points on 3 structures in the DFT code, with a search for lower electronic states (74 atoms): 403 s on 16 vCPUs (AMD EPYC).", "HSE06-D3(BJ) single points on 3 structures in the DFT code, with a search for lower electronic states (74 atoms): 2,284 s on 16 vCPUs (AMD EPYC).", "ωB97M-V single points on 3 structures in the DFT code, with a search for lower electronic states (74 atoms): 14,889 s on 16 vCPUs (Intel Xeon).", "r²SCAN+rVV10 force constants by finite differences in the DFT code, 4 runs (72 to 74 atoms): 1,185 to 2,429 s each on 16 vCPUs (AMD EPYC, Intel Xeon).", "r²SCAN+rVV10 force constants by finite differences in the DFT code (2 atoms): 23 s on 8 vCPUs (AMD EPYC)."]}